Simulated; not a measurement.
{"formula": "Mg3(AsO4)2", "space_group": "I-4", "property": "relaxed structure and formation energy", "method": {"name": "r²SCAN", "program": "dft", "known_error": "On oxides and halides in our tests, it missed measured formation enthalpies by 0.07 eV per atom and volumes by 1% on average. Its competing phases and elements may have used any of our builds. Put on one zero, their energies agreed within 0.13 meV per atom in nine of ten, but about one magnetic run in fifty ended in another state."}, "notes": ["A learned potential took the relaxation's first steps, and DFT finished it. No distortion of lower symmetry was looked for, except any that an order of spins or orbitals brings, so the crystal may be unstable against one.", "The hull is built from a list of measured and predicted phases of these elements, in the same method. Most of those were relaxed by a learned potential and then loosely by DFT, which in a few left the potential's cell as it was.", "A label such as Mg1 counts that element's sites, in the structure's order.", "The formation energy is relative to hcp Mg, black As (not its usual form) and O₂ molecules.", "The relaxed crystal is itself among the listed phases, one from the Materials Project.", "The gap in r²SCAN is typically 20 to 30% too narrow, by our tests."], "values": {"formation_energy_eV_per_atom": -2.233, "energy_above_hull_meV_per_atom": 0, "cohesive_energy_eV_per_atom": 4.82, "band_gap_eV": 4.22, "gap_is_direct": false, "least_direct_gap_eV": 4.42, "density_g_per_cm3": 4.01, "volume_Å3_per_atom": 11.17, "magnetic_order": "none", "dimensions_of_bonding": 3, "is_polar": false, "nearest_neighbours_Å": {"As–O": 1.67, "Mg–O": 2.0}, "neighbours": {"Mg1": "8 O (4 at 2.14 and 4 at 2.62 Å)", "Mg2 and Mg3": "6 O at 2.05 to 2.21 Å [MgO₆ octahedron, angles 79 to 105°]", "Mg4": "6 O at 2.00 to 2.18 Å [MgO₆ octahedron, angles 75 to 101°]", "As1, As2 and As3": "4 O at 1.67 to 1.74 Å [AsO₄ tetrahedron, angles 98 to 123°]", "O1": "1 As at 1.74 Å and 3 Mg (1 at 2.10, 1 at 2.14 and 1 at 2.18 Å)", "O2, O4, O5 and O6": "1 As at 1.67 to 1.69 Å and 2 Mg at 2.00 to 2.21 Å", "O3": "1 As at 1.70 Å and 3 Mg (1 at 2.07, 1 at 2.13 and 1 at 2.62 Å)"}, "shortest_distances_of_other_pairs_Å": {"Mg–Mg": 3.05}, "lowest_mixture_of_other_formulas": [{"formula": "Mg2As2O7", "space_group": "C2/m", "share_of_atoms": 0.615, "formation_energy_eV_per_atom": -2.047, "structure_is_from": "the Materials Project"}, {"formula": "Mg17O4(AsO6)2(AsO4)4", "space_group": "P2_1/c", "share_of_atoms": 0.385, "formation_energy_eV_per_atom": -2.463, "structure_is_from": "the Materials Project"}], "energy_above_that_mixture_meV_per_atom": -26}, "measured": ["Measured on Mg3(AsO4)2 (phase not stated): formation enthalpy -3092.8 kJ/mol (298 K).", "Measured on Mg3(AsO4)2 (phase not stated): formation enthalpy -712.6 kcal/mol (single crystal)."], "structure": {"cell": {"a": 6.799, "c": 18.843}, "sites": [["Mg", "2a", 0, 0, 0], ["Mg", "4e", 0, 0, 0.2712], ["Mg", "4f", 0, 0.5, 0.0224], ["Mg", "8g", 0.2437, 0.247, 0.374], ["As", "2b", 0, 0, 0.5], ["As", "2c", 0, 0.5, 0.25], ["As", "8g", 0.1541, 0.7519, 0.8744], ["O", "8g", 0.0064, 0.2769, 0.9456], ["O", "8g", 0.0101, 0.2034, 0.8096], ["O", "8g", 0.0414, 0.2705, 0.0976], ["O", "8g", 0.0479, 0.2191, 0.644], ["O", "8g", 0.051, 0.2923, 0.2951], ["O", "8g", 0.0598, 0.2096, 0.4569]], "relaxed_in": "r²SCAN", "before_relaxation": {"source": "a calculated one from the Materials Project", "space_group": "I-4", "cell": {"a": 6.808, "c": 18.827}, "sites": [["Mg", "2a", 0, 0, 0], ["Mg", "4e", 0, 0, 0.2712], ["Mg", "4f", 0, 0.5, 0.0227], ["Mg", "8g", 0.2438, 0.2476, 0.3739], ["As", "2b", 0, 0, 0.5], ["As", "2c", 0, 0.5, 0.25], ["As", "8g", 0.1542, 0.7514, 0.8743], ["O", "8g", 0.0068, 0.277, 0.9458], ["O", "8g", 0.0108, 0.2036, 0.8093], ["O", "8g", 0.0409, 0.2705, 0.0976], ["O", "8g", 0.0467, 0.2185, 0.644], ["O", "8g", 0.0509, 0.2916, 0.2952], ["O", "8g", 0.06, 0.2104, 0.4569]]}}, "notes_on_the_results": {"notes": ["Through its 6 to 8 O, each Mg shares edges with 2 to 8 Mg and 0 to 4 As, and corners with 0 to 2 Mg and 0 to 6 As. Through their 4 O, As1 and As2 each share corners with 8 Mg. Through its 4 O, As3 shares edges with 2 Mg, and corners with 6 Mg.", "Only estimates put some other structures of this formula higher, so one may still be lower. They rest partly on a stored DFT result in the DFT code's r²SCAN+D3, shifted by a fit to the scale of the DFT code's r²SCAN, and partly on structures that a learned potential relaxed, and DFT didn't. The nearest are in space groups Cmce and P2_1/c, and are estimated to lie about 5 and 10 meV per atom higher.", "No moments survive from a start with parallel spins.", "The band gap is indirect, from the zone-boundary point k = (0.5, 0.5, 0) to Γ. The least direct gap lies at Γ. Here k is in the reciprocal axes of the conventional cell."]}, "run_times": {"relaxation_and_ground_state": ["The learned potential PET-MAD, first guess at the structure, which DFT may not use (39 atoms): 17 s on 4 vCPUs (AMD EPYC).", "r²SCAN single point, 2 runs (39 atoms): 9 s (32 k-points, spin-polarised) and 16 s (100 k-points) on 16 vCPUs (AMD EPYC).", "r²SCAN relaxation (39 atoms, 32 k-points, 4 steps): 15 s on 16 vCPUs (Intel Xeon).", "r²SCAN single point with band energies, 2 runs (39 atoms, 32 k-points): 9 s (bands at 9 k-points) and 36 s (bands at 34 k-points) on 16 vCPUs (AMD EPYC).", "Together these used 24 vCPU-minutes."]}}